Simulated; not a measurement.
{"formula": "ScSn2", "space_group": "I4_1/amd", "property": "surface energy and work function", "of": {"face": "(1 0 3)", "termination": "Sn, with Sn at 0.11 Å, Sn at 0.21 Å and Sc at 1.00 Å beneath it as cut"}, "method": {"name": "r²SCAN on a slab", "program": "dft", "known_error": "In our r²SCAN tests, work functions were 0.2 eV too low on average and up to 0.7 (37 faces of 16 crystals), and five elements' mean surface energies within 21% of measurement; compounds' are untested."}, "notes": ["The surface stress is rough: in our test on one face of a metal, it went from 0.8 to 1.9 N/m with the mesh and the thickness.", "The cut breaks 20.9 Sn–Sn (2.95 to 3.59 Å) and 19.5 Sc–Sn (3.04 to 3.33 Å) bonds per nm², for the two new faces together.", "The slab is bare and stoichiometric. A learned potential (PET-OMat) chose its cut and starting positions, from which r²SCAN relaxed it. A reconstruction may have been missed, and no other thickness was tried.", "The values leave out spin–orbit coupling."], "caution": "Some of these results are doubtful; see the notes after them.", "structure": {"origin_choice": 2, "cell": {"a": 4.241, "c": 31.395}, "sites": [["Sc", "8e", 0, 0.25, 0.0491], ["Sn", "4a", 0, 0.75, 0.125], ["Sn", "4b", 0, 0.25, 0.375], ["Sn", "8e", 0, 0.25, 0.2174]], "relaxed_in": "r²SCAN", "starting_structure": "a measured one from the Crystallography Open Database", "slab": {"atoms": 36, "thickness_A": 11.8, "surface_cell": {"a": 4.24, "b": 17.07, "gamma": 97.1}}}, "values": {"surface_energy_J_per_m2": 0.93, "work_function_eV": 4.34, "tensile_surface_stress_averaged_over_directions_N_per_m": 1.5, "outer_atoms_move_out_from_slab_middle_A": {"Sn": -0.28}}, "ground_state": {"method": "r²SCAN", "program": "dft", "energy_above_hull_meV_per_atom": 0, "magnetic_order": "none"}, "notes_on_the_results": {"notes": ["Relaxing moves Sn atoms by up to 1.0 Å, so the values are of a face that has rearranged, and may no longer end as it was cut."]}, "run_times": {"this_property": ["The learned potential PET-OMat, first guess at the structure, which DFT may not use (12 atoms): 22 s on 4 vCPUs (AMD EPYC).", "The learned potential PET-OMat, screening and relaxations of candidate slabs, 3 runs (at most 112 atoms): from 83 s (1 face) to 6.1 min (14 faces) on 16 vCPUs (AMD EPYC), summing to 9.0 min.", "r²SCAN relaxation in a fixed cell, 4 runs (cell with vacuum): from 13 s (12 atoms, 81 k-points, 4 steps) to 2.6 min (36 atoms, 27 k-points, 10 steps) on 16 vCPUs (AMD EPYC), summing to 5.6 min.", "r²SCAN single point, 7 runs: from 17 s (12 atoms, 169 k-points, cell with vacuum) to 1.8 min (36 atoms, 52 k-points, cell with vacuum) on 16 vCPUs (AMD EPYC), summing to 6.8 min.", "Together these used 5.7 vCPU-hours.", "These runs were for 4 cuts of its faces together."]}}